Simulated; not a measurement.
{"formula": "PmCuPBr", "space_group": "R-3m", "property": "refractive index and optical absorption", "method": {"name": "r²SCAN+rVV10 by independent particles, moved to HSE06's gap, without excitons, local fields, phonons or spin–orbit coupling", "program": "our DFT code", "known_error": "We have no test with 4f electrons held in the core, and in our tests on 54 other crystals with direct gaps over 1.2 eV, it missed the refractive index measured below the gap by 3% on average."}, "notes": ["Local fields would lower the index and the absorption most for light polarised perpendicular to its layers. In our tests on four layered semiconductors, that index less the one within the layers was 0.2 to 0.6 too high, so a large birefringence may be half the real one, and a small one many times too small or of the wrong sign. The 4f electrons of Pm are held in the core, so every transition from or to them is missing, and the real crystal can absorb light below these onsets.", "The onsets share the error of HSE06's gap. In our tests on 80 compounds of Cu or Ag, HSE06 missed the measured gap by 0.35 eV on average, and was usually too narrow.", "Coordinates of k are in the reciprocal axes of the conventional cell.", "The remaining notes are on the crystal's structure and ground state.", "Pm is calculated as trivalent, with its 4f electrons held in the core, so their moment and levels are left out. Its PAW file is pslibrary's, regenerated with an added f projector that was set by agreement with VASP.", "r²SCAN+rVV10 puts Cu's and Ag's filled d levels too high, so such a compound's gap is typically 0.6 to 1.1 eV too narrow, and can close."], "caution": "Some of these results are doubtful; see the notes after them.", "values": {"refractive_index_at_long_wavelengths": 3.0, "electronic_permittivity": 8.99, "refractive_index_at_589_nm": 3.54, "refractive_index_at_589_nm_by_polarisation": {"across c": 3.5, "along c": 3.64}, "birefringence_at_long_wavelengths": 0.099, "birefringence_at_589_nm": 0.142, "abbe_number": null, "onset_of_direct_absorption_at_1_per_μm_eV": 1.81, "onset_above_band_gap_eV": 0.55, "onset_of_direct_absorption_at_10_per_μm_eV": 2.46, "direct_absorption_at_589_nm_per_μm": 8.2, "efficiency_of_an_ideal_solar_cell_0.5_μm_thick_by_direct_absorption_percent": 16.8}, "structure": {"cell": {"a": 4.019, "c": 39.203}, "sites": [["Pm", "6c", 0, 0, 0.0782], ["Cu", "6c", 0, 0, 0.3107], ["P", "6c", 0, 0, 0.3714], ["Br", "6c", 0, 0, 0.2066]], "relaxed_in": "r²SCAN+rVV10", "starting_structure": "a calculated one from the Alexandria database"}, "ground_state": {"method": "r²SCAN+rVV10", "program": "our DFT code", "energy_above_hull_meV_per_atom": 3, "magnetic_order_without_4f_moments": "none"}, "notes_on_the_results": {"notes": ["Every transition is moved up by 0.57 eV, which makes the least direct gap 1.81 eV, as in HSE06. The band gap in HSE06 is 1.26 eV, and without phonons nothing is absorbed between the two.", "The transition across r²SCAN+rVV10's least direct gap, at the zone-boundary point k = (0.5, 0, 0.5), is weak: its Kane energy 2|p|²/m is 0.39 eV, as a mean over polarisations (0.58 across c and 0.00 along c). The first transition at that point whose mean Kane energy is 1 eV or more lies 0.96 eV higher.", "Some polarisation reaches 1 per μm at 1.81 eV, and at 2.14 eV all of them do, a spread of 0.33 eV. By axis, it is first reached at 1.81 eV across c and 2.14 eV along c.", "Up to 9 eV, the mean ε₂, smoothed by 0.1 eV, has peaks of 14 at 2.7 eV, 8.1 at 5.8 eV and 6.0 at 8.2 eV.", "Light of 589 nm lies above the direct gap, so the index there is the real part of a complex one, which we haven't tested and which can change fast with the wavelength. The mean index rises by 0.9926 from 656 to 486 nm, for an Abbe number of 2.6, which doesn't count, since the crystal absorbs at or near those wavelengths.", "Sunlight (AM1.5G) offers 37.1 mA/cm² above the band gap of 1.26 eV, of which a film 500 nm thick on a mirror, with no reflection at its front, absorbs 19.3 by direct transitions. With only the radiative loss of a perfect absorber with that gap, a film's efficiency would be 16.8%. With so indirect a gap a real film also absorbs with a phonon's help, as silicon does, and could be far more efficient.", "The remaining notes are on the crystal's structure and ground state.", "Going by its neighbours Nd and Sm, Pm is probably divalent in salts such as its diiodide, but is held trivalent here. So this crystal may really lie above a mixture that holds Pm²⁺."]}, "run_times": {"this_property": ["Our DFT code, HSE06 single point with band energies (8 atoms, 100 k-points, bands at 2 k-points): 16 min on 16 vCPUs (Intel Xeon).", "Our DFT code, HSE06 single point (8 atoms, 100 k-points): 22 min on 16 vCPUs (Intel Xeon).", "Our DFT code, r²SCAN+rVV10 single point with independent-particle optics (8 atoms, 196 k-points, 87 bands, k·p interpolation between the k-points): 55 s on 4 vCPUs (Intel Xeon).", "Our DFT code, r²SCAN+rVV10 single point with independent-particle optics (8 atoms, 196 k-points, 1 k-point for the optics, 23 empty bands): 30 s on 4 vCPUs (Intel Xeon).", "Together these used 10 vCPU-hours."]}}